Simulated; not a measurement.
{"formula": "CeSb", "space_group": "P4/mmm", "property": "a calculation that gave no result", "of": {"calculation": "magnetocrystalline anisotropy", "settings": {"functional": "r2SCAN", "self-consistent": false}}, "method": {"name": "magnetocrystalline anisotropy, for the crystal as relaxed in r²SCAN+rVV10", "program": "dft"}, "notes": ["The remaining notes are on the crystal's structure and ground state.", "A real form can lie above another if it is made at high pressure or temperature. DFT can also misrank two forms, as r²SCAN puts rutile above anatase, and hcp Co above bcc.", "r²SCAN leaves the 4f electron of trivalent Ce at the Fermi level, which can make an insulator a metal. A partly filled 4f shell has several states in r²SCAN, and a calculation can end in one that is up to 0.1 eV per atom above the lowest.", "r²SCAN+rVV10 can give a metal moments that are too large, or that the real one lacks, and can choose the wrong order."], "caution": "The crystal's structure or ground state is in some doubt; see the notes after the results.", "structure": {"cell": {"a": 4.065, "c": 3.482}, "sites": [["Ce", "1a", 0, 0, 0], ["Sb", "1d", 0.5, 0.5, 0.5]], "relaxed_in": "r²SCAN+rVV10", "starting_structure": "a calculated one from the Materials Project"}, "ground_state": {"method": "r²SCAN+rVV10", "program": "dft", "energy_above_hull_meV_per_atom": 267, "magnetic_order": "antiferromagnetic"}, "notes_on_the_results": {"notes": ["The anisotropy is not settled, since the spins' response to spin–orbit coupling could not be solved.", "The remaining notes are on the crystal's structure and ground state.", "The crystal lies 267 meV per atom above another structure of this formula, one from the Materials Project in space group Fm-3m.", "Spin–orbit coupling takes the ground state's density of states at the Fermi level from 0.74 to 0.90 per eV per atom. So large a change may come from a sharp peak, and is then unreliable."]}, "run_times": {"this_calculation": ["r²SCAN single point with force-theorem magnetic anisotropy, stopped by an error (4 atoms, 495 k-points, spin-polarised): 33 s on 16 vCPUs (Intel Xeon)."]}}